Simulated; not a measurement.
{"material": "monolayer WS₂ on NiSi₂(110)", "family": "contacts to monolayer semiconductors", "design": {"channel": "WS2", "contact": "NiSi2", "face": "(110)"}, "system": "monolayer WS₂ on NiSi₂(110)", "channel": "WS₂", "contact": "NiSi₂", "contact_structure": "fluorite", "contact_face": "(110)", "method": "One unstrained sheet on a slab of the contact, relaxed in r²SCAN+rVV10 by our DFT code, with 0.1 eV of Gaussian smearing, from a structure that the learned potential PET-MAD had chosen and relaxed. The free sheet's HSE06 band edges, with spin–orbit shifts from r²SCAN in VASP, are placed by the electrostatic potential at the sheet's innermost atoms. The values are the cells' weighted mean.", "check_against_measurements": {"summary": "Against published spectra of 18 monolayers on clean conductors (such as those of Bruix et al.), hole barriers were 0.20 eV off (root mean square, and 0.64 at worst), and the change from one channel to another 0.13 eV off, while three monolayer transistors' electron barriers (Xing et al. and Liu et al.) were 0.16 to 0.63 eV under the calculated ones. The change from one contact to another is much less sure: in those spectra it was 0.23 eV off, no better than predicting no change (0.20), and in devices, mostly of thicker flakes that were calculated as one sheet, it was 0.34 eV off against 0.42, a gain that rests on one laboratory's series, with only 5 of 14 large calculated changes measured at half their size or more. One more measured contact gave no result, as its relaxation didn't settle. A later comparison, with one spectrum each of MoSSe, WSSe, PtTe₂, phosphorene, arsenene and PbI₂ (such as that of Sakano et al.), was worse: their hole barriers were 0.38 eV off (0.73 for phosphorene), and a change of channel 0.41 eV, against 0.73 for predicting none. Beyond those, only the dichalcogenides of Mo and W, PtSe₂, InSe and GaSe were compared. The other properties, the metallic compounds and most of the other contacts weren't.", "properties": {"electron barrier": {"bar": "missed, with an error of 0.23 eV in a change of contact in spectra, against 0.20 for predicting no change, though it met the bar in devices and, over all the spectra, for a change of channel", "least_change_taken_as_resolved": "0.45 eV"}, "hole barrier": {"bar": "missed, with an error of 0.23 eV in a change of contact in spectra, against 0.20 for predicting no change, though it met the bar in devices and, over all the spectra, for a change of channel", "least_change_taken_as_resolved": "0.45 eV"}}, "failed": {"a barrier's change between two contacts, against spectra": "an error in a change of 0.23 eV, against a bar of 0.40 and 0.20 for predicting no change, though it beat that against devices"}}, "limits": "This is an ideal, clean and static contact to an undoped sheet, unlike a metal that is evaporated straight onto one. The free sheet's edges are moved rigidly, which leaves out the contact's screening of the gap and the mixing of their states. Barriers read from transistors can be far lower. Only pure Fe, Co and Ni have spin, and no charge density wave is looked for. The sheet can shift one thin slab's work function by up to about 0.3 eV.", "definitions": "The electron barrier is the sheet's conduction edge less the Fermi level, and the hole barrier the Fermi level less its valence edge. The spacing is between the two facing planes of atoms. The work of separation parts the two without letting either relax.", "free_sheet": {"structure": "2H", "lattice_A": [3.17, 3.17], "ionisation_energy_eV": 5.89, "electron_affinity_eV": 3.823}, "values": {"electron_barrier_eV": 0.975, "hole_barrier_eV": 1.091, "work_function_of_slab_underside_eV": 4.939, "vacuum_level_change_on_adding_sheet_eV": -0.124, "rigid_work_of_separation_J_per_m2": 0.355, "spacing_between_outer_planes_A": 3.329}, "cells": [{"contact_thickness": "5 planes", "contact_strains": [0.0213, 0.0006], "area_A2": 104.4, "weight": 0.5, "values": {"electron_barrier_eV": 1.056, "hole_barrier_eV": 1.01, "work_function_of_slab_underside_eV": 5.023, "vacuum_level_change_on_adding_sheet_eV": -0.128, "rigid_work_of_separation_J_per_m2": 0.351, "spacing_between_outer_planes_A": 3.342}, "largest_force_eV_per_A": 0.009, "structure_from_learned_potential": {"cell_A": [[-9.509, 0.0, 0.0], [3.17, -10.98, 0.0], [0.0, 0.0, 28.04]], "symbols": ["W", "S", "S", "W", "S", "S", "W", "S", "S", "W", "S", "S", "W", "S", "S", "W", "S", "S", "W", "S", "S", "W", "S", "S", "W", "S", "S", "W", "S", "S", "W", "S", "S", "W", "S", "S", "Si", "Si", "Si", "Si", "Si", "Si", "Si", "Si", "Si", "Si", "Ni", "Ni", "Ni", "Ni", "Ni", "Si", "Si", "Si", "Si", "Si", "Si", "Si", "Si", "Si", "Si", "Ni", "Ni", "Ni", "Ni", "Ni", "Si", "Si", "Si", "Si", "Si", "Si", "Si", "Si", "Si", "Si", "Ni", "Ni", "Ni", "Ni", "Ni", "Si", "Si", "Si", "Si", "Si", "Si", "Si", "Si", "Si", "Si", "Ni", "Ni", "Ni", "Ni", "Ni", "Si", "Si", "Si", "Si", "Si", "Si", "Si", "Si", "Si", "Si", "Ni", "Ni", "Ni", "Ni", "Ni"], "positions_A": [[-9.082, -15.349, 19.475], [-9.085, -13.516, 21.038], [-9.08, -13.52, 17.914], [-10.669, -12.604, 19.467], [-10.67, -10.775, 21.037], [-10.665, -10.771, 17.911], [-12.254, -9.859, 19.47], [-12.258, -8.028, 21.034], [-12.245, -8.028, 17.907], [-5.912, -15.348, 19.47], [-5.908, -13.516, 21.032], [-5.917, -13.521, 17.906], [-7.499, -12.604, 19.473], [-7.494, -10.772, 21.036], [-7.504, -10.778, 17.909], [-9.083, -9.86, 19.476], [-9.077, -8.026, 21.036], [-9.087, -8.033, 17.913], [-10.668, -7.114, 19.476], [-10.665, -5.282, 21.04], [-10.667, -5.284, 17.917], [-2.743, -15.345, 19.455], [-2.745, -13.521, 21.027], [-2.735, -13.512, 17.886], [-4.325, -12.605, 19.459], [-4.33, -10.777, 21.027], [-4.324, -10.775, 17.899], [-5.912, -9.86, 19.461], [-5.913, -8.03, 21.024], [-5.908, -8.038, 17.89], [-7.495, -7.117, 19.459], [-7.492, -5.286, 21.024], [-7.501, -5.284, 17.898], [-4.329, -7.116, 19.459], [-4.335, -5.285, 21.027], [-4.32, -5.282, 17.902], [0.041, -0.064, 14.678], [-3.127, -2.262, 14.692], [0.028, -6.642, 14.666], [-6.3, -4.461, 14.656], [-3.134, -8.854, 14.685], [-7.965, -2.125, 14.67], [-1.616, -4.33, 14.68], [1.543, -8.723, 14.656], [-4.785, -6.516, 14.668], [-4.796, 0.072, 14.699], [0.798, -4.39, 14.572], [-2.383, -6.591, 14.571], [-2.378, -0.005, 14.578], [-5.548, -8.78, 14.596], [-5.55, -2.197, 14.608], [-6.339, -7.686, 12.781], [0.0, -9.882, 12.781], [0.0, -3.294, 12.781], [-6.339, -1.098, 12.781], [-3.17, -5.49, 12.781], [-4.754, -9.882, 12.781], [-1.585, -1.098, 12.781], [-7.924, -5.49, 12.781], [-4.754, -3.294, 12.781], [-1.585, -7.686, 12.781], [-8.716, -1.098, 12.648], [-2.377, -3.294, 12.648], [0.792, -7.686, 12.648], [-5.547, -5.49, 12.648], [-2.377, -9.882, 12.648], [-6.339, -4.392, 10.828], [0.0, -6.588, 10.828], [0.0, 0.0, 10.828], [-3.17, -8.784, 10.828], [-3.17, -2.196, 10.828], [-4.754, -6.588, 10.828], [1.585, -8.784, 10.828], [-7.924, -2.196, 10.828], [-4.754, 0.0, 10.828], [-1.585, -4.392, 10.828], [-5.547, -8.784, 10.842], [-2.377, 0.0, 10.842], [0.792, -4.392, 10.842], [-5.547, -2.196, 10.842], [-2.377, -6.588, 10.842], [-6.339, -1.098, 8.906], [0.0, -3.294, 8.906], [-6.339, -7.686, 8.906], [-3.17, -5.49, 8.906], [0.0, -9.882, 8.906], [-4.754, -3.294, 8.906], [-7.924, -5.49, 8.906], [-4.754, -9.882, 8.906], [-1.585, -7.686, 8.906], [-1.585, -1.098, 8.906], [-5.547, -5.49, 8.993], [0.792, -7.686, 8.993], [-8.716, -1.098, 8.993], [-2.377, -9.882, 8.993], [-2.377, -3.294, 8.993], [-3.17, -8.784, 7.0], [-9.509, 0.0, 7.0], [-6.339, -4.392, 7.0], [-3.17, -2.196, 7.0], [0.0, -6.588, 7.0], [-4.754, 0.0, 7.0], [-7.924, -2.196, 7.0], [-4.754, -6.588, 7.0], [-1.585, -4.392, 7.0], [1.585, -8.784, 7.0], [-5.547, -2.196, 7.115], [0.792, -4.392, 7.115], [-5.547, -8.784, 7.115], [-2.377, -6.588, 7.115], [-2.377, 0.0, 7.115]]}, "structure_after_dft": {"cell_A": [[-9.509, 0.0, 0.0], [3.17, -10.98, 0.0], [0.0, 0.0, 28.04]], "symbols": ["W", "S", "S", "W", "S", "S", "W", "S", "S", "W", "S", "S", "W", "S", "S", "W", "S", "S", "W", "S", "S", "W", "S", "S", "W", "S", "S", "W", "S", "S", "W", "S", "S", "W", "S", "S", "Si", "Si", "Si", "Si", "Si", "Si", "Si", "Si", "Si", "Si", "Ni", "Ni", "Ni", "Ni", "Ni", "Si", "Si", "Si", "Si", "Si", "Si", "Si", "Si", "Si", "Si", "Ni", "Ni", "Ni", "Ni", "Ni", "Si", "Si", "Si", "Si", "Si", "Si", "Si", "Si", "Si", "Si", "Ni", "Ni", "Ni", "Ni", "Ni", "Si", "Si", "Si", "Si", "Si", "Si", "Si", "Si", "Si", "Si", "Ni", "Ni", "Ni", "Ni", "Ni", "Si", "Si", "Si", "Si", "Si", "Si", "Si", "Si", "Si", "Si", "Ni", "Ni", "Ni", "Ni", "Ni"], "positions_A": [[-9.083, -15.348, 19.522], [-9.084, -13.517, 21.085], [-9.081, -13.518, 17.964], [-10.667, -12.604, 19.517], [-10.673, -10.774, 21.083], [-10.662, -10.771, 17.96], [-12.253, -9.859, 19.512], [-12.26, -8.029, 21.077], [-12.244, -8.024, 17.951], [-5.912, -15.348, 19.515], [-5.906, -13.518, 21.075], [-5.92, -13.522, 17.947], [-7.498, -12.605, 19.519], [-7.49, -10.772, 21.079], [-7.509, -10.776, 17.952], [-9.084, -9.858, 19.527], [-9.076, -8.026, 21.086], [-9.091, -8.035, 17.96], [-10.666, -7.115, 19.526], [-10.665, -5.282, 21.085], [-10.669, -5.287, 17.96], [-2.743, -15.349, 19.5], [-2.748, -13.522, 21.067], [-2.737, -13.513, 17.934], [-4.328, -12.603, 19.501], [-4.33, -10.776, 21.068], [-4.324, -10.774, 17.935], [-5.911, -9.861, 19.503], [-5.911, -8.031, 21.065], [-5.913, -8.033, 17.933], [-7.498, -7.117, 19.506], [-7.492, -5.286, 21.068], [-7.505, -5.286, 17.94], [-4.329, -7.112, 19.504], [-4.335, -5.285, 21.072], [-4.319, -5.278, 17.943], [0.044, -0.074, 14.63], [-3.132, -2.274, 14.631], [0.034, -6.656, 14.633], [-6.3, -4.469, 14.623], [-3.134, -8.867, 14.63], [-7.962, -2.116, 14.626], [-1.618, -4.317, 14.636], [1.546, -8.709, 14.624], [-4.789, -6.511, 14.626], [-4.796, 0.077, 14.634], [0.797, -4.386, 14.552], [-2.38, -6.591, 14.555], [-2.378, -0.002, 14.56], [-5.545, -8.783, 14.567], [-5.547, -2.195, 14.575], [-6.339, -7.686, 12.748], [0.0, -9.882, 12.748], [0.0, -3.294, 12.748], [-6.339, -1.098, 12.748], [-3.17, -5.49, 12.748], [-4.754, -9.882, 12.748], [-1.585, -1.098, 12.748], [-7.924, -5.49, 12.748], [-4.754, -3.294, 12.748], [-1.585, -7.686, 12.748], [-8.716, -1.098, 12.634], [-2.377, -3.294, 12.634], [0.792, -7.686, 12.634], [-5.547, -5.49, 12.634], [-2.377, -9.882, 12.634], [-6.339, -4.392, 10.804], [0.0, -6.588, 10.804], [0.0, 0.0, 10.804], [-3.17, -8.784, 10.804], [-3.17, -2.196, 10.804], [-4.754, -6.588, 10.804], [1.585, -8.784, 10.804], [-7.924, -2.196, 10.804], [-4.754, 0.0, 10.804], [-1.585, -4.392, 10.804], [-5.547, -8.784, 10.814], [-2.377, 0.0, 10.814], [0.792, -4.392, 10.814], [-5.547, -2.196, 10.814], [-2.377, -6.588, 10.814], [-6.339, -1.098, 8.888], [0.0, -3.294, 8.888], [-6.339, -7.686, 8.888], [-3.17, -5.49, 8.888], [0.0, -9.882, 8.888], [-4.754, -3.294, 8.888], [-7.924, -5.49, 8.888], [-4.754, -9.882, 8.888], [-1.585, -7.686, 8.888], [-1.585, -1.098, 8.888], [-5.547, -5.49, 8.964], [0.792, -7.686, 8.964], [-8.716, -1.098, 8.964], [-2.377, -9.882, 8.964], [-2.377, -3.294, 8.964], [-3.17, -8.784, 7.005], [-9.509, 0.0, 7.005], [-6.339, -4.392, 7.005], [-3.17, -2.196, 7.005], [0.0, -6.588, 7.005], [-4.754, 0.0, 7.005], [-7.924, -2.196, 7.005], [-4.754, -6.588, 7.005], [-1.585, -4.392, 7.005], [1.585, -8.784, 7.005], [-5.547, -2.196, 7.089], [0.792, -4.392, 7.089], [-5.547, -8.784, 7.089], [-2.377, -6.588, 7.089], [-2.377, 0.0, 7.089]]}}, {"contact_thickness": "6 planes", "contact_strains": [0.0213, 0.0006], "area_A2": 104.4, "weight": 0.5, "values": {"electron_barrier_eV": 0.895, "hole_barrier_eV": 1.172, "work_function_of_slab_underside_eV": 4.854, "vacuum_level_change_on_adding_sheet_eV": -0.12, "rigid_work_of_separation_J_per_m2": 0.359, "spacing_between_outer_planes_A": 3.316}, "largest_force_eV_per_A": 0.011, "structure_from_learned_potential": {"cell_A": [[-9.509, 0.0, 0.0], [3.17, -10.98, 0.0], [0.0, 0.0, 29.924]], "symbols": ["W", "S", "S", "W", "S", "S", "W", "S", "S", "W", "S", "S", "W", "S", "S", "W", "S", "S", "W", "S", "S", "W", "S", "S", "W", "S", "S", "W", "S", "S", "W", "S", "S", "W", "S", "S", "Si", "Si", "Si", "Si", "Si", "Si", "Si", "Si", "Si", "Si", "Ni", "Ni", "Ni", "Ni", "Ni", "Si", "Si", "Si", "Si", "Si", "Si", "Si", "Si", "Si", "Si", "Ni", "Ni", "Ni", "Ni", "Ni", "Si", "Si", "Si", "Si", "Si", "Si", "Si", "Si", "Si", "Si", "Ni", "Ni", "Ni", "Ni", "Ni", "Si", "Si", "Si", "Si", "Si", "Si", "Si", "Si", "Si", "Si", "Ni", "Ni", "Ni", "Ni", "Ni", "Si", "Si", "Si", "Si", "Si", "Si", "Si", "Si", "Si", "Si", "Ni", "Ni", "Ni", "Ni", "Ni", "Si", "Si", "Si", "Si", "Si", "Si", "Si", "Si", "Si", "Si", "Ni", "Ni", "Ni", "Ni", "Ni"], "positions_A": [[-9.084, -15.35, 21.359], [-9.088, -13.517, 22.921], [-9.082, -13.521, 19.799], [-10.671, -12.605, 21.35], [-10.673, -10.776, 22.92], [-10.666, -10.772, 19.795], [-12.256, -9.86, 21.352], [-12.26, -8.029, 22.916], [-12.246, -8.028, 19.79], [-5.914, -15.349, 21.353], [-5.909, -13.517, 22.914], [-5.92, -13.522, 19.789], [-7.501, -12.605, 21.356], [-7.495, -10.773, 22.918], [-7.508, -10.78, 19.791], [-9.085, -9.861, 21.359], [-9.078, -8.026, 22.919], [-9.09, -8.034, 19.797], [-10.67, -7.115, 21.36], [-10.668, -5.283, 22.924], [-10.669, -5.286, 19.801], [-2.745, -15.346, 21.336], [-2.748, -13.522, 22.908], [-2.736, -13.513, 19.766], [-4.327, -12.606, 21.34], [-4.332, -10.778, 22.908], [-4.326, -10.776, 19.781], [-5.915, -9.862, 21.342], [-5.915, -8.031, 22.906], [-5.91, -8.04, 19.77], [-7.497, -7.118, 21.341], [-7.493, -5.287, 22.906], [-7.504, -5.284, 19.78], [-4.331, -7.117, 21.341], [-4.338, -5.286, 22.909], [-4.322, -5.283, 19.786], [0.047, -0.071, 16.557], [-3.122, -2.27, 16.572], [0.035, -6.652, 16.548], [-6.294, -4.47, 16.537], [-3.129, -8.863, 16.564], [-7.971, -2.119, 16.55], [-1.624, -4.322, 16.559], [1.536, -8.714, 16.537], [-4.792, -6.51, 16.547], [-4.803, 0.078, 16.577], [0.798, -4.39, 16.476], [-2.384, -6.592, 16.476], [-2.378, -0.005, 16.483], [-5.55, -8.78, 16.501], [-5.552, -2.199, 16.513], [-6.339, -7.686, 14.688], [0.0, -9.882, 14.688], [0.0, -3.294, 14.688], [-6.339, -1.098, 14.688], [-3.17, -5.49, 14.688], [-4.754, -9.882, 14.688], [-1.585, -1.098, 14.688], [-7.924, -5.49, 14.688], [-4.754, -3.294, 14.688], [-1.585, -7.686, 14.688], [-8.716, -1.098, 14.507], [-2.377, -3.294, 14.507], [0.792, -7.686, 14.507], [-5.547, -5.49, 14.507], [-2.377, -9.882, 14.507], [-6.339, -4.392, 12.696], [0.0, -6.588, 12.696], [0.0, 0.0, 12.696], [-3.17, -8.784, 12.696], [-3.17, -2.196, 12.696], [-4.754, -6.588, 12.696], [1.585, -8.784, 12.696], [-7.924, -2.196, 12.696], [-4.754, 0.0, 12.696], [-1.585, -4.392, 12.696], [-5.547, -8.784, 12.76], [-2.377, 0.0, 12.76], [0.792, -4.392, 12.76], [-5.547, -2.196, 12.76], [-2.377, -6.588, 12.76], [-6.339, -1.098, 10.847], [0.0, -3.294, 10.847], [-6.339, -7.686, 10.847], [-3.17, -5.49, 10.847], [0.0, -9.882, 10.847], [-4.754, -3.294, 10.847], [-7.924, -5.49, 10.847], [-4.754, -9.882, 10.847], [-1.585, -7.686, 10.847], [-1.585, -1.098, 10.847], [-5.547, -5.49, 10.79], [0.792, -7.686, 10.79], [-8.716, -1.098, 10.79], [-2.377, -9.882, 10.79], [-2.377, -3.294, 10.79], [-3.17, -8.784, 8.875], [-9.509, 0.0, 8.875], [-6.339, -4.392, 8.875], [-3.17, -2.196, 8.875], [0.0, -6.588, 8.875], [-4.754, 0.0, 8.875], [-7.924, -2.196, 8.875], [-4.754, -6.588, 8.875], [-1.585, -4.392, 8.875], [1.585, -8.784, 8.875], [-5.547, -2.196, 9.021], [0.792, -4.392, 9.021], [-5.547, -8.784, 9.021], [-2.377, -6.588, 9.021], [-2.377, 0.0, 9.021], [-3.17, -5.49, 7.0], [-6.339, -7.686, 7.0], [-6.339, -1.098, 7.0], [0.0, -9.882, 7.0], [0.0, -3.294, 7.0], [-1.585, -7.686, 7.0], [-4.754, -9.882, 7.0], [-4.754, -3.294, 7.0], [-1.585, -1.098, 7.0], [-7.924, -5.49, 7.0], [-2.377, -9.882, 7.088], [-8.716, -1.098, 7.088], [-5.547, -5.49, 7.088], [-2.377, -3.294, 7.088], [0.792, -7.686, 7.088]]}, "structure_after_dft": {"cell_A": [[-9.509, 0.0, 0.0], [3.17, -10.98, 0.0], [0.0, 0.0, 29.924]], "symbols": ["W", "S", "S", "W", "S", "S", "W", "S", "S", "W", "S", "S", "W", "S", "S", "W", "S", "S", "W", "S", "S", "W", "S", "S", "W", "S", "S", "W", "S", "S", "W", "S", "S", "W", "S", "S", "Si", "Si", "Si", "Si", "Si", "Si", "Si", "Si", "Si", "Si", "Ni", "Ni", "Ni", "Ni", "Ni", "Si", "Si", "Si", "Si", "Si", "Si", "Si", "Si", "Si", "Si", "Ni", "Ni", "Ni", "Ni", "Ni", "Si", "Si", "Si", "Si", "Si", "Si", "Si", "Si", "Si", "Si", "Ni", "Ni", "Ni", "Ni", "Ni", "Si", "Si", "Si", "Si", "Si", "Si", "Si", "Si", "Si", "Si", "Ni", "Ni", "Ni", "Ni", "Ni", "Si", "Si", "Si", "Si", "Si", "Si", "Si", "Si", "Si", "Si", "Ni", "Ni", "Ni", "Ni", "Ni", "Si", "Si", "Si", "Si", "Si", "Si", "Si", "Si", "Si", "Si", "Ni", "Ni", "Ni", "Ni", "Ni"], "positions_A": [[-9.083, -15.348, 21.382], [-9.085, -13.517, 22.945], [-9.081, -13.519, 19.824], [-10.668, -12.603, 21.376], [-10.674, -10.774, 22.942], [-10.661, -10.771, 19.819], [-12.254, -9.858, 21.37], [-12.262, -8.029, 22.936], [-12.243, -8.024, 19.81], [-5.913, -15.349, 21.374], [-5.906, -13.518, 22.934], [-5.923, -13.522, 19.806], [-7.498, -12.605, 21.38], [-7.49, -10.772, 22.939], [-7.511, -10.778, 19.813], [-9.084, -9.858, 21.387], [-9.076, -8.025, 22.945], [-9.092, -8.035, 19.82], [-10.667, -7.115, 21.386], [-10.665, -5.282, 22.945], [-10.67, -5.288, 19.822], [-2.743, -15.349, 21.356], [-2.749, -13.523, 22.924], [-2.736, -13.512, 19.79], [-4.329, -12.604, 21.358], [-4.331, -10.777, 22.925], [-4.325, -10.773, 19.792], [-5.912, -9.862, 21.36], [-5.911, -8.032, 22.922], [-5.914, -8.034, 19.79], [-7.499, -7.117, 21.364], [-7.492, -5.286, 22.926], [-7.507, -5.287, 19.797], [-4.33, -7.113, 21.361], [-4.337, -5.286, 22.929], [-4.318, -5.278, 19.8], [0.039, -0.069, 16.501], [-3.137, -2.268, 16.504], [0.03, -6.652, 16.503], [-6.305, -4.464, 16.494], [-3.137, -8.86, 16.5], [-7.957, -2.122, 16.498], [-1.615, -4.322, 16.504], [1.552, -8.714, 16.497], [-4.786, -6.517, 16.498], [-4.79, 0.071, 16.506], [0.797, -4.387, 16.46], [-2.38, -6.591, 16.464], [-2.378, -0.002, 16.467], [-5.544, -8.782, 16.476], [-5.548, -2.196, 16.484], [-6.339, -7.686, 14.668], [0.0, -9.882, 14.668], [0.0, -3.294, 14.668], [-6.339, -1.098, 14.668], [-3.17, -5.49, 14.668], [-4.754, -9.882, 14.668], [-1.585, -1.098, 14.668], [-7.924, -5.49, 14.668], [-4.754, -3.294, 14.668], [-1.585, -7.686, 14.668], [-8.716, -1.098, 14.484], [-2.377, -3.294, 14.484], [0.792, -7.686, 14.484], [-5.547, -5.49, 14.484], [-2.377, -9.882, 14.484], [-6.339, -4.392, 12.675], [0.0, -6.588, 12.675], [0.0, 0.0, 12.675], [-3.17, -8.784, 12.675], [-3.17, -2.196, 12.675], [-4.754, -6.588, 12.675], [1.585, -8.784, 12.675], [-7.924, -2.196, 12.675], [-4.754, 0.0, 12.675], [-1.585, -4.392, 12.675], [-5.547, -8.784, 12.757], [-2.377, 0.0, 12.757], [0.792, -4.392, 12.757], [-5.547, -2.196, 12.757], [-2.377, -6.588, 12.757], [-6.339, -1.098, 10.848], [0.0, -3.294, 10.848], [-6.339, -7.686, 10.848], [-3.17, -5.49, 10.848], [0.0, -9.882, 10.848], [-4.754, -3.294, 10.848], [-7.924, -5.49, 10.848], [-4.754, -9.882, 10.848], [-1.585, -7.686, 10.848], [-1.585, -1.098, 10.848], [-5.547, -5.49, 10.769], [0.792, -7.686, 10.769], [-8.716, -1.098, 10.769], [-2.377, -9.882, 10.769], [-2.377, -3.294, 10.769], [-3.17, -8.784, 8.871], [-9.509, 0.0, 8.871], [-6.339, -4.392, 8.871], [-3.17, -2.196, 8.871], [0.0, -6.588, 8.871], [-4.754, 0.0, 8.871], [-7.924, -2.196, 8.871], [-4.754, -6.588, 8.871], [-1.585, -4.392, 8.871], [1.585, -8.784, 8.871], [-5.547, -2.196, 9.027], [0.792, -4.392, 9.027], [-5.547, -8.784, 9.027], [-2.377, -6.588, 9.027], [-2.377, 0.0, 9.027], [-3.17, -5.49, 7.034], [-6.339, -7.686, 7.034], [-6.339, -1.098, 7.034], [0.0, -9.882, 7.034], [0.0, -3.294, 7.034], [-1.585, -7.686, 7.034], [-4.754, -9.882, 7.034], [-4.754, -3.294, 7.034], [-1.585, -1.098, 7.034], [-7.924, -5.49, 7.034], [-2.377, -9.882, 7.082], [-8.716, -1.098, 7.082], [-5.547, -5.49, 7.082], [-2.377, -3.294, 7.082], [0.792, -7.686, 7.082]]}}], "run_times": ["starting structure from the learned potential PET-MAD, 2 runs (111 to 126 atoms): 48 to 51 s each on 16 vCPUs (AMD EPYC).", "r²SCAN+rVV10 relaxation in our DFT code, 2 runs (111 to 126 atoms): 236 to 247 s each on 60 vCPUs (AMD EPYC).", "r²SCAN+rVV10 single point in our DFT code, 2 runs (111 to 126 atoms): 102 to 126 s each on 60 vCPUs (AMD EPYC).", "r²SCAN+rVV10 single points on the whole and its two parts in our DFT code, 2 runs (111 to 126 atoms): 111 to 128 s each on 60 vCPUs (AMD EPYC)."]}